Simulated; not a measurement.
{"formula": "Ba(C2H2O4)(C2O4)·2H2O", "space_group": "C2/c", "property": "refractive index and optical absorption", "method": {"name": "r²SCAN+rVV10 by independent particles, moved to HSE06's gap, without excitons, local fields, phonons or spin–orbit coupling", "program": "dft", "known_error": "In our tests on 54 crystals with direct gaps over 1.2 eV, it missed the refractive index measured below the gap by 3% on average, while Abbe numbers were about a quarter too high, and absorption near the edge was often only half the measured."}, "notes": ["Local fields, which are strong in a molecule or a molecular ion, would lower the index most along its bonds, and can halve the birefringence, though they hardly changed a carbonate's.", "Coordinates of k are in the reciprocal axes of the conventional cell.", "The remaining notes are on the crystal's structure and ground state.", "The gap in r²SCAN+rVV10 is typically 20 to 30% too narrow, by our tests."], "values": {"refractive_index_at_long_wavelengths": 1.62, "electronic_permittivity": 2.61, "refractive_index_at_589_nm": 1.63, "refractive_index_at_589_nm_by_polarisation": {"along b": 1.57, "at 13° from a": 1.61, "at 40° from c": 1.72}, "birefringence_at_long_wavelengths": 0.133, "birefringence_at_589_nm": 0.145, "abbe_number": 54, "onset_of_direct_absorption_at_1_per_μm_eV": 5.2, "onset_above_band_gap_eV": 0.12, "onset_of_direct_absorption_at_10_per_μm_eV": 5.92, "direct_absorption_at_589_nm_per_μm": 0, "efficiency_of_an_ideal_solar_cell_0.5_μm_thick_by_direct_absorption_percent": 0.0}, "structure": {"cell": {"a": 14.295, "b": 5.323, "c": 12.261, "beta": 116.15}, "sites": [["Ba", "4e", 0, 0.1613, 0.25], ["H", "8f", 0.1076, 0.0841, 0.0452], ["H", "8f", 0.1901, 0.2655, 0.8137], ["H", "8f", 0.2324, 0.0814, 0.7489], ["C", "8f", 0.0239, 0.3875, 0.9818], ["C", "8f", 0.2341, 0.1619, 0.5391], ["O", "8f", 0.0111, 0.3575, 0.8776], ["O", "8f", 0.0772, 0.2418, 0.0737], ["O", "8f", 0.1372, 0.1195, 0.4971], ["O", "8f", 0.1881, 0.0896, 0.7901], ["O", "8f", 0.197, 0.4233, 0.3646]], "relaxed_in": "r²SCAN+rVV10", "starting_structure": "a calculated one from the Materials Project"}, "ground_state": {"method": "r²SCAN+rVV10", "program": "dft", "energy_above_hull_meV_per_atom": 49, "magnetic_order": "none"}, "notes_on_the_results": {"notes": ["Every transition is moved up by 1.33 eV, which makes the least direct gap 5.12 eV, as in HSE06. The band gap in HSE06 is 5.08 eV, and without phonons nothing is absorbed between the two.", "The transition across r²SCAN+rVV10's least direct gap, at the zone-boundary point k = (0.5, 0.5, −0.5), is forbidden or nearly so: its Kane energy 2|p|²/m is under 0.01 eV. The first transition at that point whose mean Kane energy is 1 eV or more lies 1.88 eV higher.", "Some polarisation reaches 1 per μm at 5.17 eV, and at 5.66 eV all of them do, a spread of 0.49 eV. The first polarisation lies at 13° from a and the last along b, 90° apart. In between, the strongest absorption falls back to 0.85 per μm, at 5.54 eV.", "Up to 12 eV, the mean ε₂, smoothed by 0.1 eV, has 6 peaks, of which the lowest in energy and the most prominent are 1.1 at 6.5 eV, 2.4 at 7.0 eV, 2.4 at 9.6 eV and 2.7 at 10.7 eV.", "The onsets share the error of HSE06's gap. In our tests on crystals other than halides to which it gave 4 to 6 eV, HSE06 missed 14 measured band gaps by 0.4 eV on average, nearly always too narrow, and 28 edges of absorption by as much, either way."]}, "run_times": {"this_property": ["HSE06 single point with band energies (42 atoms, 24 k-points, bands at 4 k-points): 39 s on 16 vCPUs (AMD EPYC).", "r²SCAN+rVV10 single point with independent-particle optics, 2 runs (42 atoms, 48 k-points): 25 s (1 k-point for the optics, 74 empty bands) and 7.6 min (112 empty bands, k·p interpolation between the k-points) on 16 vCPUs (AMD EPYC).", "Together these used 2.3 vCPU-hours."]}}